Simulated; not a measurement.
{"formula": "Sr2Rh4GeAs3", "space_group": "P-4m2", "property": "Bader charges", "method": {"name": "r²SCAN, with Bader's analysis of the density", "program": "our DFT code", "known_error": "In our tests on over 100 crystals, our DFT code's and VASP's mean charges of an element differed by 0.01 e in the median, and by about 0.3 e at most, in perchlorates, where our DFT code's match a calculation with all the electrons."}, "notes": ["Sites are numbered by element in the order of the structure's list, and are given only where an element's atoms differ by 0.05 e or more.", "A Bader charge is not an oxidation state: in a salt it's usually smaller, and in an alloy it also counts how the atoms share the space.", "Our own script averages the atoms' charges, and gives any maximum of the density on a bond between two like atoms of a non-metal or metalloid to those atoms.", "Electrons between the atoms, as in an electride, count as an atom's unless the density has a maximum there."], "values": {"mean_charges_e": {"Sr": 1.39, "Rh": -0.51, "Ge": 0.17, "As": -0.31}, "charges_of_unlike_sites_e": {"Rh1": -0.32, "Rh2": -0.32, "Rh3": -0.69, "As1": -0.25, "As2": -0.34}, "mean_basin_volumes_Å3": {"Sr": 17.1, "Rh": 19.6, "Ge": 16.4, "As": 19.1}}, "structure": {"cell": {"a": 4.276, "c": 10.186}, "sites": [["Sr", "2g", 0, 0.5, 0.2553], ["Rh", "1a", 0, 0, 0], ["Rh", "1b", 0.5, 0.5, 0], ["Rh", "2g", 0, 0.5, 0.6225], ["Ge", "1c", 0.5, 0.5, 0.5], ["As", "1d", 0, 0, 0.5], ["As", "2g", 0, 0.5, 0.8676]], "relaxed_in": "r²SCAN", "starting_structure": "a calculated one from the Alexandria database"}, "ground_state": {"method": "r²SCAN", "program": "our DFT code", "energy_above_hull_meV_per_atom": 60, "magnetic_order": "none"}, "run_times": {"this_property": ["Our DFT code, r²SCAN single point with Bader charges (10 atoms, 486 k-points): 53 s on 4 vCPUs (AMD EPYC)."]}}